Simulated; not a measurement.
{"formula": "Y8Pd2Cu", "space_group": "C2/m", "property": "orbital make-up of the electronic states", "method": {"name": "r²SCAN, with Löwdin's projections of the states", "program": "our DFT code", "known_error": "In our tests on 61 crystals, our DFT code and VASP agreed within 0.05 eV on a centre and 1 point on a share nine times in ten, but another choice of orbitals often changes a share by 10 to 60% of itself, and typically moves a centre by 0.1 eV, or by 0.3 for an early metal's d and 0.7 for a metal's p."}, "notes": ["Our DFT code projects the states on free atoms' orbitals, made orthogonal by Löwdin's method, and our own script averages over energy, so counts and shares are approximate.", "A shell's centre is the mean energy of the middle 80% of its filled states, over all its element's atoms, and its marks are the means around their 10% and 90% points. Its count includes its share of the bonds, so a formally empty shell has one too.", "Energies are from the Fermi level, and states are counted down to −12 eV, or −17 for Y 4d. A shell may have gaps between its marks, so its centre is a mean and needn't be a level. Weight in a distant band can pull a mark far out, and the centre too.", "Densities of states are of both spins, and are converged to about 5%, except beside narrow peaks and in dips. Those at the Fermi level are averaged over about 0.1 eV, so beside a steep edge they take in its tail.", "The rest of the states lies in shells that aren't named, such as most elements' outer s, or in no orbital, as between the atoms. Most metals' empty p shells aren't projected on, so their neighbours' counts and shares take in part of that weight.", "The d shell of Y is wide enough to take in part of the neighbours' states, so its weight in the filled states and at the Fermi level can be too high."], "caution": "The crystal's structure or ground state is in some doubt; see the notes after the results.", "structure": {"cell": {"a": 17.542, "b": 5.109, "c": 6.771, "beta": 105.63}, "sites": [["Y", "4i", 0.0905, 0, 0.4505], ["Y", "4i", 0.1673, 0, 0.9778], ["Y", "4i", 0.2975, 0, 0.6756], ["Y", "4i", 0.4656, 0, 0.2125], ["Pd", "4i", 0.3125, 0, 0.274], ["Cu", "2a", 0, 0, 0]], "relaxed_in": "r²SCAN", "starting_structure": "a calculated one from the Alexandria database"}, "values": {"filled_shells": {"Y 4d": {"electrons_per_atom": 2.1, "centre_eV": -1.31, "lower_mark_eV": -3.4, "upper_mark_eV": -0.2}, "Pd 4d": {"electrons_per_atom": 9.2, "centre_eV": -3.41, "lower_mark_eV": -3.7, "upper_mark_eV": -2.9}, "Cu 3d": {"electrons_per_atom": 9.7, "centre_eV": -3.0, "lower_mark_eV": -3.1, "upper_mark_eV": -2.8}}, "states_at_the_fermi_level_per_eV_per_atom": 0.98, "mean_states_per_eV_per_atom_in_ranges_from_the_fermi_level": {"−1.5 to 0 eV": 0.83, "−0.3 to 0 eV": 1.13, "0 to 0.3 eV": 0.93, "0 to 1.5 eV": 1.02}, "shares_at_the_fermi_level_percent": {"Y 4d": 76, "Pd 4d": 3, "Cu 3d": 2, "the rest": 19}, "states_at_the_fermi_level_per_eV_per_atom_of_its_element": {"Y 4d": 1.03, "Pd 4d": 0.17, "Cu 3d": 0.18}}, "ground_state": {"method": "r²SCAN", "program": "our DFT code", "energy_above_hull_meV_per_atom": 60, "magnetic_order": "ferromagnetic"}, "notes_on_the_results": {"notes": ["Within 1.5 eV of the Fermi level the density of states, per eV and atom and averaged over about 0.1 eV, is highest (1.66) at the upper end of that range. Within 1.5 eV of the Fermi level it is lowest (0.41) at the lower end of that range.", "The remaining notes are on the crystal's structure and ground state.", "DFT often gives a metal weak moments that the real one lacks, so this one's may not be real."]}, "run_times": {"this_property": ["Our DFT code, r²SCAN single point with density of states (11 atoms, 294 k-points, 1,960-point k-mesh for the density of states, spin-polarised): 2.7 min on 16 vCPUs (AMD EPYC)."]}}